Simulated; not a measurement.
{"formula": "As", "space_group": "R-3m", "property": "vacancy", "of": {"defect": "As vacancy", "charge": 0}, "method": {"name": "r²SCAN+rVV10 supercell, relaxed in a fixed cell", "program": "dft", "known_error": "In 25 pure metals the vacancy's energy was 0.3 eV from the measured one on average and up to 1.1 eV off; no alloy or metallic compound was checked, and of magnetic compounds only two oxides, whose O vacancies were 0.3 and 0.9 eV too high."}, "notes": ["It is in a supercell of 50 atoms that repeats every 10.7 Å.", "Its cell was run without spin, so no moment was looked for."], "caution": "Some of these results are doubtful; see the notes after them.", "values": {"formation_energy_with_its_atom_put_in_its_element_eV": 1.32, "the_same_with_no_atom_moved_eV": 1.58, "element_as": "grey As (space group R-3m)", "change_of_net_moment_muB": null}, "structure": {"cell": {"a": 3.76, "c": 10.75}, "sites": [["As", "6c", 0, 0, 0.2259]], "relaxed_in": "r²SCAN+rVV10", "starting_structure": "a measured one from the Crystallography Open Database"}, "ground_state": {"method": "r²SCAN+rVV10", "program": "dft", "energy_above_hull_meV_per_atom": 0, "magnetic_order": "none"}, "notes_on_the_results": {"notes": ["The energy with no atom moved is rough, since it adds the gain by relaxing as found on the relaxation's coarser k-points.", "Relaxing moves the nearest atoms: 3 As by 0.08 Å inwards.", "The final run's finer k-points lowered the vacancy's energy by 0.13 eV, which is included. A learned potential (PET-OMat) gave DFT its first guess, and found no other low minimum by pushing the atoms around this vacancy."]}, "run_times": {"this_property": ["The learned potential PET-OMat, relaxations of a supercell with a vacancy (49 atoms, 1 defect position): 24 s on 16 vCPUs (Intel Xeon).", "r²SCAN+rVV10 relaxation in a fixed cell, 2 runs (3×3×3 k-mesh): 62 s (49 atoms, 6 steps) and 89 s (50 atoms, 5 steps) on 16 vCPUs (AMD EPYC).", "r²SCAN+rVV10 single point, 2 runs (2 atoms): 5 s (675 k-points) and 9 s (15×15×15 k-mesh) on 4 vCPUs (AMD EPYC).", "r²SCAN+rVV10 single point, 2 runs (49 atoms): 29 s (3×3×3 k-mesh) and 78 s (135 k-points) on 16 vCPUs (AMD EPYC).", "Together these used 76 vCPU-minutes.", "Its runs, timed or not, include those on the perfect crystal, but not any shared ones behind its element's energy."]}}